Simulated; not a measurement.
{"formula": "Ca2Al2Sn2O9", "space_group": "Pbcn", "property": "point defect", "of": {"defect": "Ca vacancy"}, "method": {"name": "DD-RSH-CAM supercell at one k-point, with the atoms held where r²SCAN left them after a search in PBEsol, and corrected for its size", "program": "VASP 6.6.1, with our DFT code for the band gap and the permittivities, and pydefect 0.10.1 for the correction"}, "notes": ["Charges from +4 to −2 were calculated, in a supercell of 120 atoms whose images lie 10.5 Å apart. There, at one mean-value k-point, away from Γ, VASP relaxed 56 defect structures with PBEsol, and then, with r²SCAN, the best at each charge that the defect held. A relaxation stops, often at its first step in the second functional, once it is predicted to gain under 4 meV more in the first or 8 meV in the second, and that gain is counted. One that runs out of steps may have up to 50 meV left. The size correction (after Kumagai and Oba) uses a static permittivity of 9.0 to 9.9 by axis.", "At a charge of 0 or above, the vacancy's holes can bond the anions around it in many ways. So further starting structures brought those anions together, or moved one towards the empty site. The most promising new structures, if any, were also relaxed in r²SCAN, and count where it finds them clearly lower. A still lower one isn't ruled out.", "Only the nearest neighbours are listed, so longer bonds may be left out.", "In our tests on nine oxides of Zn, Cd or main-group metals, DD-RSH-CAM's gap was always wider than the measured one, by 0.7 eV on average. So this gap may be too wide, and levels may lie nearer one edge or both than is given.", "The remaining notes are on the crystal's structure and ground state.", "The gap in r²SCAN is typically 20 to 30% too narrow, by our tests."], "caution": "Some of these results are doubtful; see the notes after them.", "structure": {"cell": {"a": 8.995, "b": 5.5, "c": 14.914}, "sites": [["Ca", "8d", 0.0669, 0.1376, 0.1459], ["Al", "8d", 0.1568, 0.3093, 0.5286], ["Sn", "8d", 0.1554, 0.3661, 0.834], ["O", "4c", 0, 0.4732, 0.25], ["O", "8d", 0.0146, 0.2279, 0.9259], ["O", "8d", 0.1618, 0.3089, 0.4095], ["O", "8d", 0.1674, 0.0353, 0.7723], ["O", "8d", 0.2271, 0.4199, 0.0717]], "relaxed_in": "r²SCAN", "starting_structure": "a measured one from the Crystallography Open Database"}, "values": {"host_band_gap_eV": 6.65, "stable_charges": null, "transition_levels": [{"charges": "+4/+2", "above_valence_band_eV": null, "below_conduction_band_eV": null}, {"charges": "+2/+1", "above_valence_band_eV": null, "below_conduction_band_eV": null}, {"charges": "+1/-1", "above_valence_band_eV": null, "below_conduction_band_eV": null}, {"charges": "-1/-2", "above_valence_band_eV": 3.05, "below_conduction_band_eV": 3.61}]}, "ground_state": {"method": "r²SCAN", "program": "our DFT code", "energy_above_hull_meV_per_atom": 0, "magnetic_order": "none"}, "notes_on_the_results": {"notes": ["VASP then ran DD-RSH-CAM on six of the defect's structures and on the perfect cell, with the atoms held. Those are the states that were stable in r²SCAN or might become so, and the hybrid hasn't tested any other charge. The valence-band top is the perfect cell's highest level, moved by r²SCAN's step from its k-point to the true top, and the gap of 6.7 eV is DD-RSH-CAM's by our DFT code. These values leave out spin–orbit coupling, which hardly changes the ground state's gap. DD-RSH-CAM's share of exact exchange falls from 100% at short range to 30% at long range, which is the inverse of the crystal's electronic permittivity, and is half way between at 0.3 Å.", "As the Fermi level rises through the gap, the defect's charge seems to go from +4 to +2, then +1, then −1, then −2. (+4/+2) isn't settled: at a charge of +3, no state was found that holds its electron, but with a calculated band mass of 0.4 free-electron masses that would be bound too tightly for a hydrogen-like model. Whatever that state's energy, the charges +4 and +2 cross 0.38 eV above the valence-band top and 6.27 eV below the conduction-band bottom. The charge of +2 may not be stable at all, since the state at a charge of +3 may lie lower. (+2/+1) isn't settled, and came out 1.55 eV above the valence-band top and 5.11 eV below the conduction-band bottom. (+1/−1) isn't settled: at a charge of 0, a further hole may well be held like the one before it, but this method can't show by how much. Whatever that state's energy, the charges +1 and −1 cross 2.45 eV above the valence-band top and 4.20 eV below the conduction-band bottom, so the acceptor level is at least that deep. The charge of +1 may not be stable at all, since the state at a charge of 0 may lie lower. (−1/−2) lies 3.05 eV above the valence-band top and 3.61 eV below the conduction-band bottom.", "Counting from the valence-band top, the study from r²SCAN's energies, in HSE06's gap of 4.8 eV, has (+2/−1) unsettled at 0.81 eV; (−1/−2) at 2.08 eV. That puts (−1/−2) 2.76 eV below HSE06's conduction-band bottom. That study's energy at a charge of −1 isn't plain r²SCAN's, whose self-interaction tends to spread a carrier. The trapped hole's energy is taken from its orbital, as calculated in the same structure without that carrier. Not all of that study's levels are settled.", "At a charge of −2, its 7 nearest O (at first 2.30 to 2.61 Å away) move by up to 0.3 Å outwards. At a charge of −1, with one unpaired electron and 86% of the atoms' spin on one O, its 7 nearest O (at first 2.30 to 2.61 Å away) move about 0.1 Å outwards. At a charge of +1, with one unpaired electron and 82% of the atoms' spin on one O, one O atom nearby moves 2.3 Å, into the empty site, and then has 1 O at 1.38 Å. At a charge of +2, one O atom nearby moves 2.1 Å, into the empty site, and then has 2 O at 1.39 to 1.64 Å. At a charge of +4, one O atom nearby moves 2.4 Å, into the empty site, and then has 2 O at 1.28 to 1.41 Å, while 2 other O atoms move 1.3 to 1.4 Å towards the site.", "At a charge of +4, DD-RSH-CAM leaves a force of 2.8 eV/Å, net of any in the perfect cell, on an atom, so that state might gain up to some tenths of an eV by relaxing. With self-interaction taken out, the study in r²SCAN traps a hole 2.08 eV from the valence-band top, at a charge of −1. Methods can differ by half an eV or more on such a carrier, even on one structure.", "The study in r²SCAN has these doubts, which the hybrid hasn't tested. With the Fermi level at the valence-band top, Sn on Ca's site and a distant vacancy of Sn together cost 2.2 eV less, so there this vacancy may turn into such a pair."], "on_the_method": {"known_error": "This sort of defect wasn't checked systematically, but donors' levels deeper than 0.1 eV were 0.4 eV from measured ones on average, and anion vacancies' 0.2 eV."}}, "run_times": {"this_property": ["Our DFT code, r²SCAN DFPT permittivity and Born charges with their ground state (60 atoms, 12 k-points, further k-points of its own for the field's response): 5.0 min on 4 vCPUs (Intel Xeon Platinum 8488C).", "Our DFT code, RPA@r²SCAN dielectric matrix at one q-point with its ground state (60 atoms, 2 k-points, 3,078 empty bands, 100 eV screening cutoff): 4.1 min on 16 vCPUs (AMD EPYC).", "Our DFT code, DD-RSH-CAM single point (60 atoms, 8 k-points): 93 s on 32 vCPUs (AMD EPYC).", "Our DFT code, DD-RSH-CAM's screened stand-in single point with band energies (60 atoms, 8 k-points, bands at 1 k-point): 4.8 min on 32 vCPUs (Intel Xeon).", "Our DFT code, HSE06 single point with band energies (60 atoms, 8 k-points, bands at 1 k-point): 2.9 min on 32 vCPUs (Intel Xeon).", "Our DFT code, r²SCAN single point with band energies (60 atoms, 30 k-points, bands at 4 k-points): 17 s on 16 vCPUs (Intel Xeon).", "Our DFT code, r²SCAN DFPT Γ-point phonons, permittivity and Born charges with their ground state (60 atoms, 12 k-points, further k-points of its own for the field's response): 10 s on one H100 GPU.", "pydefect, finite-size charge corrections, 57 runs: 2 to 9 s each on 4 vCPUs, summing to 2.9 min.", "Its runs, timed or not, include those on the perfect crystal, and the semilocal search for the defect's structures."]}}